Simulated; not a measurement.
{"formula": "Sr6CrN5", "space_group": "P6_3/mcm", "property": "magnetic ordering temperature, exchange couplings and magnons", "method": {"name": "r²SCAN linear response, with a classical Monte Carlo", "program": "The DFT code and UppASD 6.0.2"}, "notes": ["These values belong to the calculated collinear order, which may well not be the real one, and another order would have others.", "The spins are turned slightly, with all the electrons free to relax, and the energy is mapped on E = −Σ J e·e over pairs of unit vectors, so a positive J favours parallel spins.", "The model leaves out anisotropy, which can hold a collinear order against a small gain.", "The Curie–Weiss temperature is much rougher than an ordering temperature, and can have the wrong sign where couplings compete.", "A coupling's neighbours are the number of such pairs that an atom of its first site has, on average.", "With the same couplings, quantum spins S would have mean-field and Curie–Weiss temperatures (S + 1)/S times as large as these classical ones.", "The remaining notes are on the crystal's structure and ground state.", "r²SCAN can choose the wrong magnetic order, or give one to a crystal that really has none."], "caution": "Some of these results are doubtful; see the notes after them.", "values": {"neel_temperature_K": null, "mean_field_temperature_K": null, "curie_weiss_temperature_K": -11, "model_keeps_the_order": false, "magnon_bandwidth_meV": null, "mean_spins_with_what_they_induce_μB": {"Cr": 1.01}, "chief_couplings": [{"pair": "Cr–Cr", "distance_Å": 6.57, "neighbours": 2, "spins": "parallel", "J_meV": -0.34}, {"pair": "Cr–Cr", "distance_Å": 6.62, "neighbours": 2, "spins": "parallel", "J_meV": -0.64}, {"pair": "Cr–Cr", "distance_Å": 6.62, "neighbours": 4, "spins": "opposed", "J_meV": -0.23}, {"pair": "Cr–Cr", "distance_Å": 9.32, "neighbours": 2, "spins": "parallel", "J_meV": 0.05}, {"pair": "Cr–Cr", "distance_Å": 9.32, "neighbours": 10, "spins": "80% opposed", "J_meV": 0.0}]}, "structure": {"cell": {"a": 6.619, "c": 13.132}, "sites": [["Sr", "12k", 0.3957, 0, 0.1198], ["Cr", "2a", 0, 0, 0.25], ["N", "4d", "1/3", "2/3", 0], ["N", "6g", 0.7293, 0, 0.25]], "relaxed_in": "r²SCAN", "starting_structure": "a guess, made by putting other elements into a known structure and scaling its cell"}, "ground_state": {"method": "r²SCAN", "program": "dft", "energy_above_hull_meV_per_atom": 92, "magnetic_order": "antiferromagnetic"}, "notes_on_the_results": {"notes": ["The state that began with all its spins parallel has moments of quite other sizes, and lies 158 meV per spin above this order in r²SCAN, which is far more than in the model. So its spins don't follow the model, and none of these values can be relied on.", "In this calculation it is an insulator, with a gap of 0.54 eV. That is judged on a k-mesh, between whose points so narrow a gap may close.", "All of one atom's couplings add up to: Cr −0.99 meV. In such a sum each counts as positive where it favours this order. The model fades them out between 7 and 14 Å, and each sum is of the faded ones, though the chief couplings are given whole. Pairs that the crystal's symmetry relates have different couplings in this order, which no Heisenberg model on a rigid lattice would give. One cause may be that the order strains the cell, so that the pairs' lengths differ from those listed by up to 0.15 Å. The couplings are therefore averaged, and then add up to: Cr +0.04 meV. In the model, parallel spins lie 1.4 meV per spin above this order, with the structure held.", "Cooled in UppASD, the model ends in a spiral or canted state, 0.88 meV per spin below this order. That gain is 98.0% of the cooled state's energy. In that state the Cr–Cr pairs at 6.57 Å that are parallel in this order have a mean cosine of −0.99, and the Cr–Cr pairs at 6.62 Å that are parallel in this order have a mean cosine of −0.50. That is for the averaged couplings. With those that were calculated, a small turn lowers this order's energy markedly, so a canted state or another order may lie lower.", "In a classical Monte Carlo (UppASD) the cooled state orders at 4.1 K, against 7.0 K in mean field. Since that state isn't the collinear order that was calculated, neither of its temperatures is given as a value. Couplings from small turns may not hold so far from the calculated order, so they suggest only that turning some spins would lower it.", "The response is on a k-mesh of 45 points, with a smearing of 0.05 eV.", "For Cr, Mn, Fe and Ni, r²SCAN's couplings are usually too strong (judging by Alaei et al., arXiv:2504.15764). Classical spins order too low, which partly hides that in the temperature.", "The remaining notes are on the crystal's structure and ground state.", "In its magnetic order, a distortion strains the crystal by up to 0.6% and shifts atoms by up to 0.09 Å, which is averaged out in the structure that is given.", "Without a U, the gap in r²SCAN of a compound with moments on an open d shell can be several times too narrow."]}, "run_times": {"this_property": ["r²SCAN single point (48 atoms, 16 k-points, spin-polarised, light settings): 13 s on 16 vCPUs (AMD EPYC).", "r²SCAN single point with exchange couplings (48 atoms, 45 k-points, spin-polarised): 12 min on 60 vCPUs (Intel Xeon).", "UppASD, classical Heisenberg Monte Carlo temperature scan with the model's ground state (4 spins and 92 couplings per cell, supercells of some thousands of spins): 86 s on 2 vCPUs (AMD EPYC).", "Together these used 12 vCPU-hours."]}}